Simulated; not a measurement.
{"formula": "Ag2Cu2TiS4", "space_group": "I-42m", "property": "piezoelectric response", "method": {"name": "r²SCAN, from the Berry phases and stresses of strained cells, the Born charges and the vibrations at Γ, at 0 K", "program": "dft", "known_error": "In our tests of r²SCAN on three crystals like wurtzite, d₃₃ was 2 to 20% from the measured one, and a soft crystal's coefficients, or those whose electrons' and atoms' parts largely cancel, can be much further off."}, "notes": ["The coefficients are the independent ones of one domain, in Voigt's notation, with x along a and y in the plane of a and b. e is for a held strain, and d for a free crystal. Both change sign in the inverted crystal.", "The remaining notes are on the crystal's structure and ground state.", "r²SCAN puts Cu's and Ag's filled d levels too high, so such a compound's gap is typically 0.6 to 1.1 eV too narrow, and can close."], "values": {"largest_longitudinal_e_C_per_m2": 0.26, "largest_longitudinal_d_pC_per_N": 7.9, "largest_shear_d_pC_per_N": 19.7, "size_of_hydrostatic_d_pC_per_N": 0.0, "largest_longitudinal_g_mV_m_per_N": 97.0, "largest_thickness_coupling_k2_percent": 0.9, "largest_shear_thickness_coupling_k2_percent": 7.0, "largest_clamped_film_e31f_C_per_m2": 0.42, "largest_harvesting_figure_GPa": 2.2, "e_C_per_m2": {"e14": -0.31, "e36": -0.06}, "d_pC_per_N": {"d14": -19.7, "d36": -1.9}, "elastic_constants_GPa": {"C11": 103, "C12": 40.8, "C13": 50.4, "C33": 92.3, "C44": 15.8, "C66": 33.5}}, "structure": {"cell": {"a": 5.528, "c": 11.691}, "sites": [["Ag", "4e", 0, 0, 0.2545], ["Cu", "4c", 0, 0.5, 0], ["Ti", "2a", 0, 0, 0], ["S", "8i", 0.2453, 0.2453, 0.107]], "relaxed_in": "r²SCAN", "starting_structure": "a calculated one, made by putting other elements into a structure from the Materials Project or the Crystallography Open Database and relaxing it with the learned potential PET-OMat"}, "ground_state": {"method": "r²SCAN", "program": "dft", "energy_above_hull_meV_per_atom": 0, "magnetic_order": "none"}, "notes_on_the_results": {"notes": ["The longitudinal e is largest in size along (x, y, z) = (0.58, 0.58, 0.58), at −0.26 C/m². Of that, −0.03 comes from the electrons with the atoms held, and −0.23 from the atoms' shifts, to which the vibration at 69 cm⁻¹ (66% Ag and 22% Cu, by kinetic energy) gives −0.24.", "A plate's most nearly longitudinal thickness vibration has a coupling k² of up to 0.9%, with the plate's normal along (x, y, z) = (0.55, 0.55, 0.63). Along it, the static permittivity with the cell held is 8.7, and the stiffness against stretching is 92 GPa. A shear thickness vibration's k² is up to 7.0%, with the normal along the lattice's [110]. Its motion is along (x, y, z) = (0.00, 0.00, 1.00), with an e of 0.31 C/m² in size and a stiffness at zero field of 15.8 GPa. The static permittivity along that normal is 9.2.", "In a film that its substrate holds in the plane, the transverse coefficient e₃₁,f, which is the charge on its faces for a stretch in the plane, is up to 0.42 C/m² in size, with the film's normal along (x, y, z) = (0.43, 0.77, 0.47). With that normal, e₃₁,f is +0.42 C/m² for a stretch along (x, y, z) = (−0.61, −0.13, 0.78), against +0.09 for one across that. Of the +0.42, +0.05 comes from the electrons with the atoms held, and +0.37 from the atoms' shifts, to which the vibration at 69 cm⁻¹ (66% Ag and 22% Cu, by kinetic energy) gives +0.41. The harvesting figure e₃₁,f²/ε is up to 2.2 GPa, with the normal along (x, y, z) = (0.43, 0.76, 0.49), where the film's relative permittivity is 9.1.", "In size, the largest longitudinal d is 7.9 pC/N, along (x, y, z) = (0.58, 0.58, 0.58). The largest voltage coefficient g of a plate with electrodes on its faces, which is d over the free crystal's permittivity, both along its normal, is 97.0 mV m/N, along (x, y, z) = (0.56, 0.56, 0.60). The largest shear coefficient of any cut is 19.7 pC/N in size, with the field along a, and the shear in the plane normal to the field. The crystal isn't polar, so an equal pressure on all sides gives no polarisation."]}, "run_times": {"this_property": ["r²SCAN DFPT Γ-point phonons, permittivity and Born charges with their ground state (9 atoms, 75 k-points, further k-points of its own for the field's response): 24 s on 16 vCPUs (AMD EPYC).", "r²SCAN single point with Berry-phase polarisation, 5 runs (9 atoms, 6×6×6 k-mesh): 18 to 34 s each on 4 vCPUs (AMD EPYC), summing to 2.2 min.", "Together these used 15 vCPU-minutes."]}}